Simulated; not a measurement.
{"formula": "Zr3Ru2Pd", "space_group": "P4/mmm", "property": "plasma frequency and Fermi velocity", "method": {"name": "r²SCAN", "program": "The DFT code and BoltzTraP2 26.3.1", "known_error": "In our tests on 28 metals, its plasma frequencies missed the measured ones by 13% in the median and were mostly too high, most of all in the magnets Fe and FeSn, at 1.7 and 2.6 times the measured."}, "notes": ["BoltzTraP2 interpolated the bands from 1155 irreducible k-points. The sums over the Fermi surface are at 300 K, without spin–orbit coupling. The plasma frequency is Drude's, unscreened. All electrons are taken to have one mean free path λ, which isn't calculated. Correlations that make electrons heavier are left out."], "structure": {"cell": {"a": 3.232, "c": 10.199}, "sites": [["Zr", "1a", 0, 0, 0], ["Zr", "2g", 0, 0, 0.3233], ["Ru", "2h", 0.5, 0.5, 0.1628], ["Pd", "1d", 0.5, 0.5, 0.5]], "relaxed_in": "r²SCAN", "starting_structure": "a calculated one from the Alexandria database"}, "values": {"plasma_frequency_eV": 4.51, "rms_fermi_velocity_1e5_m_per_s": 4.29, "resistivity_times_mean_free_path_1e-16_ohm_m2": 11.5, "lowest_plasma_frequency_eV": 4.37, "highest_plasma_frequency_eV": 4.78, "resistivity_times_mean_free_path_along_best_axis_1e-16_ohm_m2": 10.7, "resistivity_times_mean_free_path_along_worst_axis_1e-16_ohm_m2": 12.0}, "ground_state": {"method": "r²SCAN", "program": "dft", "energy_above_hull_meV_per_atom": 43, "magnetic_order": "none"}, "notes_on_the_results": {"notes": ["The plasma frequency is 4.37 eV in the ab plane and 4.78 along c, with a root mean square of 4.51. On their own k-mesh, these sums have 0.75 states per eV and atom at the Fermi level.", "The resistivity times λ is 12.0 × 10⁻¹⁶ Ω m² in the ab plane and 10.7 along c, with a harmonic mean of 11.5."]}, "run_times": {"this_property": ["r²SCAN single point with band energies, 5 runs (6 atoms, 432 k-points): from 12 s (bands at 84 k-points) to 41 s (bands at 320 k-points) on 4 vCPUs (Intel Xeon), summing to 2.4 min.", "r²SCAN single point with band energies, 2 runs (6 atoms, 432 k-points): 9 s (bands at 462 k-points) and 20 s (bands at 1,155 k-points) on 16 vCPUs.", "BoltzTraP2, band interpolation and Boltzmann transport, 4 runs (6 atoms): from 5 s (7 bands, 84 irreducible k-points) to 12 s (7 bands, 1,155 irreducible k-points) on 4 vCPUs (Intel Xeon), summing to 31 s.", "Together these used 19 vCPU-minutes."]}}